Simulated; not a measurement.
{"formula": "VFe4Au", "space_group": "F-43m", "property": "Mössbauer parameters", "of": {"nucleus": "197Au"}, "method": {"name": "r²SCAN", "program": "dft", "known_error": "In our tests on ten salts, and no alloy, its splittings missed the measured ones by 0.4 mm/s on average, and by as much where they were small."}, "notes": ["The parameters are for atoms at rest. They are calculated with harder PAW data than usual. Velocities are for the γ ray of 77.3 keV.", "The hyperfine field rests on the calculated magnetic order, leaves out its orbital and dipolar parts, which can be as large, and isn't given as a value. It has hardly been tested at this nucleus, and may be several times off.", "The line was fitted to shifts from −1.47 to +2.45 mm/s, so one outside that range may be further off.", "The values leave out spin–orbit coupling.", "The remaining notes are on the crystal's structure and ground state.", "r²SCAN puts the magnetic metals Cr, Fe and Co too low in energy beside many of their compounds, so one that has been made can seem unstable, most of all where that element is among its competing phases.", "r²SCAN can give a metal moments that are too large, or that the real one lacks, and can choose the wrong order."], "values": {"sites": {"Au": {"isomer_shift_mm_per_s": null, "quadrupole_splitting_mm_per_s": 0, "contact_hyperfine_field_T": null}}}, "structure": {"cell": {"a": 6.817}, "sites": [["V", "4a", 0, 0, 0], ["Fe", "16e", 0.6259, 0.6259, 0.6259], ["Au", "4c", 0.25, 0.25, 0.25]], "relaxed_in": "r²SCAN", "starting_structure": "a calculated one from the Alexandria database"}, "ground_state": {"method": "r²SCAN", "program": "dft", "energy_above_hull_meV_per_atom": 79, "magnetic_order": "ferrimagnetic"}, "notes_on_the_results": {"notes": ["At Au the isomer shift comes out as +2.84 mm/s.", "At Au the calculation gives a contact hyperfine field of +46.4 T, counted as positive along the crystal's net spin moment.", "By Löwdin's projections, Au's d orbitals hold 9.61 electrons. These counts move charge from anions to cations, so they compare only between sites with like neighbours, and to about 0.03 electron.", "The isomer shift is against a source in Pt, from the density at the nucleus by a straight line that is fitted to the measured shifts of 12 sites. It misses those by nearly a fifth of their range, so the shift isn't given as a value."]}, "run_times": {"this_property": ["r²SCAN single point with electric field gradients (6 atoms, 17×17×17 k-mesh, spin-polarised, 800 eV cutoff): 2.0 min on 16 vCPUs (Intel Xeon).", "r²SCAN single point with electric field gradients (6 atoms, 13×13×13 k-mesh, spin-polarised, 800 eV cutoff): 1.9 min on 4 vCPUs (Intel Xeon).", "r²SCAN single point (6 atoms, 10×10×10 k-mesh, spin-polarised): 58 s on 4 vCPUs (Intel Xeon).", "Together these used 44 vCPU-minutes."]}}